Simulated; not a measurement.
{"formula": "K2Si2O5", "space_group": "Cc", "property": "relaxed structure and ground state", "method": {"name": "PBE+D3", "program": "dft", "in_general": "The crystal is relaxed with density functional theory in a plane-wave PAW code, using PBE+D3, with spin. That is PBE, a GGA functional, with the D3(BJ) correction for dispersion forces. DFT starts from a learned potential's guess (PET-MAD or PET-OMat) where that lies near the starting structure, and from the starting structure too where the guess goes far. A few collinear magnetic orders are tried wherever a moment survives, and the relaxation keeps the starting symmetry unless such an order lowers it. All this is at 0 K, for perfectly ordered crystals, without zero-point energy, spin–orbit coupling or a Hubbard U."}, "structure": {"cell": {"a": 16.344, "b": 11.305, "c": 9.954, "beta": 115.84}, "sites": [["K", "4a", 0, 0.0136, 0], ["K", "4a", 0.015, 0.2403, 0.7649], ["K", "4a", 0.053, 0.4792, 0.954], ["K", "4a", 0.1547, 0.2266, 0.606], ["K", "4a", 0.3006, 0.2343, 0.0042], ["K", "4a", 0.3566, 0.2417, 0.4149], ["Si", "4a", 0.1003, 0.2694, 0.2196], ["Si", "4a", 0.1939, 0.0231, 0.3597], ["Si", "4a", 0.2159, 0.4859, 0.808], ["Si", "4a", 0.3218, 0.0183, 0.7044], ["Si", "4a", 0.3378, 0.4824, 0.6493], ["Si", "4a", 0.4403, 0.2513, 0.8063], ["O", "4a", 0.0368, 0.3005, 0.3088], ["O", "4a", 0.0416, 0.2416, 0.0489], ["O", "4a", 0.112, 0.0612, 0.7671], ["O", "4a", 0.1531, 0.3858, 0.8242], ["O", "4a", 0.1651, 0.3869, 0.243], ["O", "4a", 0.1744, 0.1673, 0.3249], ["O", "4a", 0.2278, 0.0122, 0.5436], ["O", "4a", 0.2508, 0.4379, 0.6819], ["O", "4a", 0.2863, 0.0107, 0.8376], ["O", "4a", 0.3057, 0.4814, 0.4659], ["O", "4a", 0.3575, 0.157, 0.7075], ["O", "4a", 0.3765, 0.395, 0.2262], ["O", "4a", 0.3941, 0.0821, 0.2291], ["O", "4a", 0.4138, 0.3729, 0.7023], ["O", "4a", 0.4559, 0.2714, 0.9726]], "relaxed_in": "PBE+D3", "starting_structure": "a measured one from the Crystallography Open Database", "before_relaxation": {"space_group": "Cc", "cell": {"a": 16.322, "b": 11.243, "c": 9.919, "beta": 115.97}, "sites": [["K", "4a", 0, 0.0149, 0], ["K", "4a", 0.0161, 0.2396, 0.7638], ["K", "4a", 0.0547, 0.4792, 0.95], ["K", "4a", 0.1553, 0.2254, 0.6055], ["K", "4a", 0.3037, 0.2333, 0.0013], ["K", "4a", 0.3578, 0.2432, 0.4129], ["Si", "4a", 0.1009, 0.27, 0.2184], ["Si", "4a", 0.1951, 0.0246, 0.3571], ["Si", "4a", 0.2157, 0.486, 0.8062], ["Si", "4a", 0.3231, 0.0186, 0.7031], ["Si", "4a", 0.3374, 0.4822, 0.6475], ["Si", "4a", 0.4413, 0.2522, 0.8048], ["O", "4a", 0.0373, 0.2969, 0.3052], ["O", "4a", 0.0428, 0.2431, 0.0485], ["O", "4a", 0.1147, 0.0592, 0.7687], ["O", "4a", 0.1551, 0.384, 0.8209], ["O", "4a", 0.1637, 0.3885, 0.2445], ["O", "4a", 0.1739, 0.1672, 0.3204], ["O", "4a", 0.2318, 0.0157, 0.5409], ["O", "4a", 0.2513, 0.4411, 0.6821], ["O", "4a", 0.2847, 0.0087, 0.8315], ["O", "4a", 0.3049, 0.4824, 0.4651], ["O", "4a", 0.3608, 0.1557, 0.713], ["O", "4a", 0.3781, 0.3965, 0.2247], ["O", "4a", 0.3949, 0.0816, 0.2278], ["O", "4a", 0.411, 0.3718, 0.6987], ["O", "4a", 0.4587, 0.2742, 0.9705]]}}, "values": {"volume_Å3_per_atom": 15.33, "density_g_per_cm3": 2.58, "formation_energy_eV_per_atom": -2.578, "band_gap_eV": 4.51, "least_direct_gap_eV": 4.51, "magnetic_order": "none"}, "measured": ["Measured at 150 K: a = 16.322 Å, b = 11.243 Å, c = 9.919 Å and β = 115.97° (Acta Crystallographica B, 1998; COD 2003026). The relaxed volume is 1.1% larger. In the measured cell, the relaxed fractional coordinates put every atom within 0.07 Å of its measured place."], "notes_on_the_results": {"notes": ["Relaxed K₂Si₂O₅: space group Cc, 54 atoms in the primitive cell, 15.33 Å³ per atom, 2.58 g/cm³", "Neighbours: K1 has 9 O at 2.62 to 3.57 Å, 5 Si at 3.36 to 3.60 Å and 3 K (1 at 3.48, 1 at 3.54 and 1 at 3.55 Å) [1 more O at 3.68 Å]. K2 has 6 O at 2.57 to 2.73 Å [KO₆ octahedron, angles 83 to 100°]. K3 has 6 O at 2.68 to 3.18 Å [4 more O at 3.65 to 3.70 Å]. K4 has 8 O at 2.74 to 3.12 Å [1 more O at 3.40 Å]. K5 has 7 O at 2.71 to 3.24 Å [2 more O at 3.54 to 3.57 Å]. K6 has 9 O at 2.68 to 3.28 Å [1 more O at 3.77 Å]. Si1, Si2, Si3, Si4, Si5 and Si6 have 4 O at 1.57 to 1.68 Å [SiO₄ tetrahedron, angles 100 to 118°]. O1, O6, O9 and O11 have 2 Si at 1.66 to 1.67 Å (136 to 146° apart) and 2 K at 2.83 to 3.12 Å. O2, O4, O12, O13 and O15 have 1 Si at 1.58 Å and 4 K at 2.62 to 2.93 Å. O3 has 1 Si at 1.57 Å and 5 K (3 at 2.57 to 2.74 and 2 at 3.54 to 3.57 Å). O5 has 2 Si at 1.65 Å (160° apart) and 2 K at 2.85 and 3.28 Å. O7 has 2 Si at 1.67 Å (141° apart) and 3 K (1 at 2.89, 1 at 3.12 and 1 at 3.57 Å). O8 has 2 Si at 1.67 and 1.68 Å (130° apart) and 2 K at 2.78 and 3.18 Å. O10 and O14 have 2 Si at 1.66 to 1.67 Å (140° apart) and 3 K at 2.94 to 3.24 Å. The shortest Si–Si distance is 3.04 Å and K–K 3.19 Å.", "Formation energy: −2.578 eV per atom, from bcc K (space group Im-3m), Si (space group Fd-3m) and O₂ molecules.", "Magnetism: no moments survive from a start with parallel spins.", "Band gap (PBE+D3): 4.51 eV, direct, at Γ."]}, "run_times": {"this_calculation": ["The learned potential PET-MAD, first guess at the structure, which DFT may not use (54 atoms): 21 s on 4 vCPUs (AMD EPYC).", "PBE+D3 single point, 2 runs (54 atoms): 18 s (12 k-points, spin-polarised) and 26 s (48 k-points) on 16 vCPUs (AMD EPYC).", "PBE+D3 relaxation (54 atoms, 12 k-points, 6 steps): 54 s on 16 vCPUs (Intel Xeon).", "PBE+D3 single point with band energies, 2 runs (54 atoms, 12 k-points): 11 s (bands at 5 k-points) and 1.9 min (bands at 53 k-points) on 16 vCPUs.", "s-dftd3, D3 dispersion energies at several volumes (54 atoms): 1 s on 4 vCPUs (AMD EPYC).", "Together these used 61 vCPU-minutes."]}}